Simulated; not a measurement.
{"formula": "KPrCr2O8", "space_group": "P-3m1", "property": "effective masses", "method": {"name": "r²SCAN without spin–orbit coupling or phonons, as the bare bands' conductivity masses, averaged over each edge's carriers at 300 K", "program": "Our DFT code and BoltzTraP2 26.3.1"}, "notes": ["A carrier's mass is the harmonic mean over directions.", "The distance to the next band is the least at one k-point, among the states within 0.1 eV of the edge.", "Real 4f levels, which are left out, can lie within the gap, and then take the place of a band edge.", "Values are capped at 50 mₑ. A heavier mass is only rough, and the interpolation's noise can make it far too light.", "The remaining notes are on the crystal's structure and ground state.", "Pr is calculated as trivalent, with its 4f electrons held in the core, so their moment and levels are left out. Its PAW file is pslibrary's, regenerated with an added f projector that was set by agreement with VASP.", "Pr's filled 4f level can really lie above the anions' bands, and narrow the gap greatly.", "The gap in r²SCAN is usually too narrow, unless a real 4f level lies inside it."], "caution": "Some of these results are doubtful; see the notes after them.", "structure": {"cell": {"a": 5.81, "c": 7.614}, "sites": [["K", "1a", 0, 0, 0], ["Pr", "1b", 0, 0, 0.5], ["Cr", "2d", "1/3", "2/3", 0.2238], ["O", "2d", "1/3", "2/3", 0.0149], ["O", "6i", 0.1782, 0.8218, 0.2963]], "relaxed_in": "r²SCAN", "starting_structure": "a calculated one from the Alexandria database"}, "values": {"electron_mass_mₑ": 2.5, "electron_masses_by_direction_mₑ": {"in the ab plane": 1.7, "along c": 23}, "electron_density_of_states_mass_mₑ": 4.8, "effective_density_of_conduction_states_at_300_K_per_cm3": 2.6e+20, "conduction_bottom_at": "Γ", "distance_to_the_next_conduction_band_eV": 0.0, "hole_mass_mₑ": 4.1, "hole_masses_by_direction_mₑ": {"in the ab plane": 2.8, "along c": "over 50"}, "hole_density_of_states_mass_mₑ": 6.1, "effective_density_of_valence_states_at_300_K_per_cm3": 3.8e+20, "valence_top_at": "Γ", "distance_to_the_next_valence_band_eV": 0.02}, "ground_state": {"method": "r²SCAN", "program": "our DFT code", "energy_above_hull_meV_per_atom": 22, "magnetic_order_without_4f_moments": "none"}, "notes_on_the_results": {"notes": ["Two bands meet at the conduction bottom, to within 5 meV.", "Holes, whose edge lies at Γ: 2.82 mₑ in the ab plane and 58 along c, with a harmonic mean of 4.13. Their density-of-states mass, with all bands and valleys, is 6.13 mₑ. At the edge's own wavevector, the next band lies 0.09 eV lower. Among the states within 0.1 eV of the edge, that vertical distance falls to about 0.02 eV."], "on_the_method": {"known_error": "We have no test on bands as narrow as its holes', whose masses depend strongly on the functional, and whose real carriers often hop as small polarons."}}, "run_times": {"this_property": ["Our DFT code, r²SCAN single point with band energies, 2 runs (12 atoms, 48 k-points): 7 s (bands at 1 k-point) and 11 s (bands at 38 k-points) on 4 vCPUs (Intel Xeon).", "Our DFT code, r²SCAN single point with band energies, 4 runs (12 atoms, 48 k-points): from 9 s (bands at 211 k-points) to 12 s (bands at 220 k-points) on 16 vCPUs (Intel Xeon), summing to 42 s.", "BoltzTraP2, band interpolation and Boltzmann transport (12 atoms, 10 bands, 449 irreducible k-points): 8 s on 4 vCPUs (Intel Xeon).", "Together these used 13 vCPU-minutes."]}}